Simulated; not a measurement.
{"formula": "Cu3(CO3)2(OH)2", "space_group": "P2_1/c", "property": "magnetic ground state among collinear orders", "method": {"name": "r²SCAN", "program": "dft", "known_error": "On insulators without a U in our tests, it told rightly whether a magnet has a net moment or is an antiferromagnet in 124 of 135, missed measured ordered moments by 0.4 μB on average, and gave an order to 9 of 22 that really have none. Its competing phases and elements may have used one too. Put on one zero, their energies agreed within 0.13 meV per atom in nine of ten, but about one magnetic run in fifty ended in another state."}, "notes": ["The moments are spins alone, and a site's is that within a sphere whose radius is about 0.4 of its atom's shortest bond.", "A label such as Cu1 counts that element's sites, in the structure's order."], "caution": "Some of these results are doubtful; see the notes after them.", "values": {"magnetic_order": "ferrimagnetic", "kind_of_order_is_decided_in_this_method": false, "net_moment_μB_per_formula_unit": 1.0, "magnetisation_T": 0.077, "site_moments_μB": {"Cu1": 0.67, "Cu2": [0.69, -0.69], "O1": 0.03, "O2": 0.06, "O3": [0.07, -0.07], "O4": [0.06, -0.06]}, "list_of_orders": [{"order": "spins opposed in all of the Cu2–Cu2 pairs at 2.98 Å, none at 3.09 Å, half at 5.10 Å and half of the Cu1–Cu1 pairs at 5.96 Å", "energy_meV_per_magnetic_atom": -5.5}, {"order": "spins opposed in all of the Cu2–Cu2 pairs at 2.98 Å, all at 3.09 Å, half at 5.10 Å and half of the Cu1–Cu1 pairs at 5.96 Å", "energy_meV_per_magnetic_atom": -5.4}, {"order": "spins opposed in all of the Cu2–Cu2 pairs at 2.98 Å, all at 3.09 Å, none at 5.10 Å and all of the Cu1–Cu1 pairs at 5.96 Å", "energy_meV_per_magnetic_atom": -5.2}, {"order": "the ground state's order (spins opposed in all of the Cu2–Cu2 pairs at 2.98 Å, all at 3.09 Å, none at 5.10 Å and none of the Cu1–Cu1 pairs at 5.96 Å)", "energy_meV_per_magnetic_atom": -5.2}, {"order": "parallel spins", "energy_meV_per_magnetic_atom": 0}]}, "structure": {"cell": {"a": 4.998, "b": 5.87, "c": 10.381, "beta": 92.6}, "sites": [["Cu", "2a", 0, 0, 0], ["Cu", "4e", 0.2528, -0.0003, 0.5838], ["H", "4e", 0.1786, 0.7003, 0.8718], ["C", "4e", 0.3315, 0.1946, 0.8185], ["O", "4e", 0.07, 0.6878, 0.9471], ["O", "4e", 0.1071, 0.0917, 0.8317], ["O", "4e", 0.433, 0.1996, 0.7077], ["O", "4e", 0.4505, 0.2103, 0.4168]], "relaxed_in": "r²SCAN", "starting_structure": "a measured one from the Crystallography Open Database"}, "measured": ["The measured magnetic order is antiferromagnetic, at low temperature (quoted by Cong et al., arXiv:1402.1306, 2014).", "A real order can be non-collinear, or repeat over a longer distance than any of the few arrangements that are calculated."], "ground_state": {"method": "r²SCAN", "program": "dft", "energy_above_hull_meV_per_atom": 0}, "notes_on_the_results": {"notes": ["By their coarse meshes of k-points, the list's energies can be several meV off.", "The magnetic order is undecided, since the lowest states are too close to rank with confidence. One of them has opposed spins and no net moment, and the values are for another. Spins are opposed in all of the Cu2–Cu2 pairs at 3.00 Å and in all at 3.09 Å.", "No state is clearly lower than this one, of those found from 22 collinear starts. The list's distances and energies, per Cu, are from rougher runs with fewer k-points, on the structure relaxed from parallel spins. With the two compared states relaxed and with the full k-points, this state lies 6.4 meV per Cu below parallel spins. The gap depends on the order: in r²SCAN and on the same k-points, another state, with opposed spins and no net moment, has a gap that is 0.10 eV wider. The list leaves out further states, from −4.9 up.", "In its magnetic order, a distortion shifts atoms by up to 0.01 Å, which is averaged out in the structure that is given.", "Without a U, the gap in r²SCAN of a compound with moments on an open d shell can be several times too narrow."]}}